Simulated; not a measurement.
{"material": "amorphous Al₀.₆Si₀.₄O₀.₃₈N₀.₈₈ on GaSb", "family": "amorphous insulators on silicon, germanium and other cubic channels", "design": {"channel": "GaSb", "host": "Al", "guest": "Si", "share": 0.4, "nitrogen": 0.7}, "what": "band alignment of amorphous Al₀.₆Si₀.₄O₀.₃₈N₀.₈₈ and GaSb(001), as the mean of 10 stacks", "method": "A stack is periodic, with two abrupt interfaces on GaSb(001), and has no native oxide, interlayer, hydrogen or fixed charge. Both of the channel's faces end in Ga. The insulator has just enough extra anions to take the electrons of the faces' cut bonds. The insulator was melted and quenched between the faces by the learned potential PET-MAD, with every mass set to 25 u, under restraints that keep the channel whole, its back bonds free of anions, the anions apart and the film unpolarised. Then r²SCAN relaxed it for up to about eight steps at one k-point, with the channel's inner planes held, and lined up the two sides by the potentials at their atoms. The insulator's edges are medians over 6 cells of the glass alone, which PET-MAD quenched and r²SCAN relaxed. They are from PBE0 with 1/ε∞ of exact exchange, in one snapshot of PET-MAD's zero-point and 300 K vibrations. The channel's edges are HSE06's at r²SCAN's lattice, with the valence edge raised as spin–orbit coupling raises r²SCAN's. The code is our DFT code, but for the channel's lattice and spin–orbit shift and the glass's ε∞, which are VASP's. The optical permittivity is from r²SCAN in VASP.", "check_against_measurements": {"summary": "This method failed its check, against internal photoemission from one group on 12 channels and photoemission from seven groups on silicon. Between channels, a change in the insulator's conduction edge over the channel's valence edge was 0.68 eV off (root mean square), where 0.5 was allowed and predicting no change gives 0.70. A change of insulator was 0.69 eV off for electrons, against 0.64, and 0.87 for holes, against 0.92. Without silica, both were about twice as far off as predicting no change. Against internal photoemission, the conduction edges of insulators other than silica lay 0.5 eV too low on silicon, on average, and 0.5 eV too high on germanium. Barriers for holes were 0.7 eV too high on average, and Al₂O₃'s and HfO₂'s on silicon 0.9 to 2.3 eV too high. Nine of the alloy channels weren't compared, SiGe among them. The channel's gap, which the barrier for electrons subtracts, is unchecked, as are the density, the permittivity and the bonds.", "properties": {}}, "caveats": ["The potential feels no long-range field, and it sets where the ions near the interface end up, and so the interface's dipole. Melting eight pairs again in r²SCAN moved their mean barriers by up to 0.7 eV, and the standard errors leave that out.", "A stack has a gap if r²SCAN gives it over 0.3 eV at its one k-point. The others are averaged in, and the mean is unsound if they are the majority.", "By our own rule, a cell is partly crystallised if its cations' strongest Bragg peak is over half a perfect crystal's. Glassy ones have 0.15 to 0.4 of it, and some lie between.", "The hybrid's gaps of these glasses can miss those of real films by about 2 eV either way. Silica's is 9.9 eV against a measured 8.9 (Afanas'ev and Stesmans, 2000)."], "percent_of_stacks_with_a_gap": 70.0, "channel_gap_ev": 0.516, "values": {"electron_barrier_ev": 2.067, "hole_barrier_ev": 2.385, "insulator_gap_ev": 4.969, "density_g_cm3": 2.814, "optical_permittivity": 3.529}, "standard_errors_of_sampling": {"electron_barrier_ev": 0.169, "hole_barrier_ev": 0.145, "insulator_gap_ev": 0.096, "density_g_cm3": 0.047, "optical_permittivity": 0.046}, "standard_deviation_between_stacks_ev": 0.45, "with_the_glass_edges_from": {"r2scan": {"electron_barrier_ev": 1.533, "hole_barrier_ev": 1.209}, "hse06": {"electron_barrier_ev": 1.728, "hole_barrier_ev": 1.891}, "dielectric_dependent_pbe0_at_rest": {"electron_barrier_ev": 2.178, "hole_barrier_ev": 2.506}}, "partly_crystallised_but_counted_with_the_rest": {"stacks": "0 of 10", "cells_of_the_glass": "0 of 6"}, "definitions": "The barrier for holes is the channel's valence edge less the insulator's, and that for electrons is the insulator's conduction edge less the channel's. By our own rule, the glass's valence edge passes over one filled level for every 20 anions, which in oxides usually puts it 0.2 to 0.7 eV under the highest, and with nitrogen can put it further. Its conduction edge passes over up to as many empty levels that are spread over fewer than ten atoms.", "run_times": ["r²SCAN and HSE06 on the channel's crystal in our DFT code (8 atoms): 64 s on 16 vCPUs (AMD EPYC).", "melt, quench and vibrations of the glass with PET-MAD, 6 runs (131 atoms): 1,250 to 4,583 s each on 4 vCPUs (AMD EPYC, Intel Xeon).", "r²SCAN relaxation of the glass in our DFT code, 6 runs (131 atoms): 103 to 404 s each on 16 vCPUs (AMD EPYC, Intel Xeon).", "levels of the glass in our DFT code, once with HSE06 and twice with dielectric-dependent PBE0, 6 runs (131 atoms): 139 to 274 s each on 16 vCPUs (AMD EPYC).", "melt and quench of the insulator on the channel with PET-MAD, 10 runs (300 atoms): 1,327 to 4,661 s each on 16 vCPUs (AMD EPYC).", "r²SCAN relaxation of the stack in our DFT code, 10 runs (300 atoms): 220 to 861 s each on 16 vCPUs (AMD EPYC, Intel Xeon)."]}